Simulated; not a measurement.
{"formula": "TaSbO4", "space_group": "P-1", "property": "band gap", "method": {"name": "HSE06, without phonons or spin–orbit coupling, but for the values that name the coupling", "program": "dft", "known_error": "In our tests on 25 oxides of early transition metals to which it gave 2 to 4 eV, HSE06 missed the measured gap, mostly an edge of absorption, by 0.4 eV on average, and was usually too wide."}, "notes": ["HSE06's band edges were sought on its k-mesh, at points where the ground state's bands lie at or near their edges, and where its own levels pointed to a narrower gap. So a place that symmetry doesn't fix is usually taken from those bands, and is only rough.", "The change that spin–orbit coupling makes to the gap is from HSE06 made self-consistent with it.", "Coordinates of k are in the reciprocal axes of the conventional cell."], "structure": {"cell": {"a": 5.707, "b": 7.686, "c": 7.833, "alpha": 103.25, "beta": 90.13, "gamma": 95.99}, "sites": [["Ta", "2i", 0.2274, 0.3414, 0.1964], ["Ta", "2i", 0.2268, 0.328, 0.6893], ["Sb", "2i", 0.187, 0.8866, 0.1288], ["Sb", "2i", 0.2949, 0.8542, 0.6269], ["O", "2i", 0.0281, 0.9048, 0.818], ["O", "2i", 0.0696, 0.8396, 0.3566], ["O", "2i", 0.0444, 0.533, 0.7702], ["O", "2i", 0.1775, 0.2763, 0.945], ["O", "2i", 0.2365, 0.354, 0.4595], ["O", "2i", 0.3986, 0.1095, 0.6427], ["O", "2i", 0.4259, 0.1324, 0.193], ["O", "2i", 0.4745, 0.5239, 0.217]], "relaxed_in": "r²SCAN", "starting_structure": "a guess, made by putting other elements into another crystal's structure, and relaxing or resizing it with learned potentials"}, "values": {"band_gap_eV": 3.79, "gap_type": "indirect, but nearly direct", "valence_top_at": "near k = (−0.19, 0.01, 0.14)", "conduction_bottom_at": "near k = (0.06, 0, 0)", "least_direct_gap_eV": 3.8, "least_direct_gap_at": "near k = (−0.07, 0.02, 0.03)", "band_gap_with_spin_orbit_eV": 3.7, "least_direct_gap_with_spin_orbit_eV": 3.71}, "measured": ["Measured on SbTaO4 (phase not stated): band gap 3.7 eV (powder).", "Measured on TaSbO4 (Pna21): band gap 3.7 eV (powder, diffuse reflectance)."], "ground_state": {"method": "r²SCAN", "program": "dft", "energy_above_hull_meV_per_atom": 46, "band_gap_eV": 3.03, "band_gap_with_spin_orbit_eV": 2.93, "magnetic_order": "none"}, "notes_on_the_results": {"notes": ["At their nearest, the two edges' k-points lie 0.19 Å⁻¹ apart.", "The remaining notes are on the crystal's structure and ground state.", "The crystal lies 46 meV per atom above another structure of this formula, one from the Materials Project in space group Pnna."]}, "run_times": {"this_property": ["HSE06 single point with band energies, 2 runs (24 atoms): 31 s (12 k-points, bands at 3 k-points) and 45 s (18 k-points, bands at 11 k-points) on 16 vCPUs (Intel Xeon).", "HSE06+SOC single point with band energies (24 atoms, 12 k-points, bands at 3 k-points): 2.6 min on 32 vCPUs (Intel Xeon).", "Together these used 1.8 vCPU-hours."]}}